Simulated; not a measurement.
{"formula": "Sc2Mo3O12", "space_group": "Pbcn", "property": "point defect", "of": {"defect": "Mg on Sc's site"}, "method": {"name": "r²SCAN supercell at one k-point, searched from several starting structures in PBEsol, relaxed in VASP, given its energies by single points in our DFT code, corrected for its size, and set against HSE06's band edges", "program": "VASP 6.6.1 for the supercells' structures, with our DFT code for their energies, our DFT code for the band edges and the permittivity, and pydefect 0.10.1 for the correction", "known_error": "Twenty-four acceptors' levels were 0.26 eV from measured ones on average, and mostly too deep, and localised holes were up to 0.8 eV too deep; formation energies were 0.5 eV off for Schottky and Frenkel pairs, nearly all in halides, and a like calculation of neutral oxygen vacancies was 0.8 eV off. All those tests but the oxygen vacancies' had VASP's energies for the supercells, and not our DFT code's. The cells weren't relaxed again in our DFT code, which would usually change the energies only slightly. A capture's relaxation and emission peak are more sensitive to that."}, "notes": ["Charges from +1 to −1 were calculated, in a supercell of 68 atoms whose images lie 9.6 Å apart. There, at one mean-value k-point, away from Γ, VASP relaxed eleven defect structures with PBEsol, and then, with r²SCAN, the best at each charge that the defect held. A relaxation stops, often at its first step in the second functional, once it is predicted to gain under 4 meV more in the first or 8 meV in the second, and that gain is counted. One that runs out of steps may have up to 50 meV left. The size correction (after Kumagai and Oba) uses a static permittivity of 8.4 to 9.1 by axis.", "The remaining notes are on the crystal's structure and ground state.", "In a wide-gap oxide of Ti, V, Nb, Ta, Mo or W, the gap in r²SCAN is typically 0 to 15% below the measured edge of absorption, by our tests."], "caution": "Some of these results are doubtful; see the notes after them.", "structure": {"cell": {"a": 13.296, "b": 9.591, "c": 9.686}, "sites": [["Sc", "8d", 0.119, 0.2492, 0.0349], ["Mo", "4c", 0, 0.9753, 0.25], ["Mo", "8d", 0.1447, 0.3968, 0.3804], ["O", "8d", 0.0275, 0.3231, 0.4225], ["O", "8d", 0.0592, 0.13, 0.8749], ["O", "8d", 0.0909, 0.0824, 0.1706], ["O", "8d", 0.1402, 0.4216, 0.9074], ["O", "8d", 0.1709, 0.3638, 0.2049], ["O", "8d", 0.2386, 0.3226, 0.4859]], "relaxed_in": "r²SCAN", "starting_structure": "a calculated one from the Materials Project"}, "values": {"host_band_gap_eV": 5.14, "stable_charges": null, "transition_levels": [{"charges": "+1/0", "above_valence_band_eV": null, "below_conduction_band_eV": null}, {"charges": "0/-1", "above_valence_band_eV": null, "below_conduction_band_eV": null}], "formation_energy_with_fermi_level_at_valence_band_top_eV": {"+1": null, "0": 2.09, "-1": 3.32}, "formation_energy_with_fermi_level_in_mid_gap_eV": 0.75, "growth_for_these_energies": {"favours_the_defect": "most", "chemical_potentials_from_elements_at_0_K_eV": {"Mg": -5.57, "Sc": -8.61}, "in_equilibrium_with": ["O₂ gas at 1000 K and 1 bar", "solid MoO₃ from the Materials Project", "solid MgMoO₄ from the Materials Project"]}, "unpaired_electrons": {"+1": null, "0": 1, "-1": 0}, "capture_of_a_carrier": {"charge_before": 0, "captures": "electron", "zero_phonon_line_eV": 3.91, "relaxation_energy_eV": 1.0, "mean_phonon_energy_meV": 75, "huang_rhys_factor": 13.3, "classical_barrier_to_nonradiative_capture_eV": 2.13, "emission_peak_if_radiative_eV": 2.92, "emission_width_at_300_K_eV": 0.68}}, "ground_state": {"method": "r²SCAN", "program": "our DFT code", "energy_above_hull_meV_per_atom": 0, "magnetic_order": "none"}, "notes_on_the_results": {"notes": ["Aligned by the mean electrostatic potential, HSE06's valence-band top lies 0.69 eV below r²SCAN's, and its conduction-band bottom 0.40 eV above r²SCAN's, whose gap is 4.06 eV with the supercell's settings. Unless it is said below, a deep level stays put while those edges move, so its depth changes by that edge's shift.", "The formation energies and levels are from single points in our DFT code with r²SCAN, at the same k-point, on the structures that VASP relaxed: the perfect cell's and the defect's at charges of +1, 0 and −1, and also as the trapped hole distorts it. The elements' energies are our DFT code's too, as the chemical potentials are. The structures, the spins, the orbitals that decide which states count and the relaxation that follows a capture are VASP's. So are r²SCAN's own gap and band edges above, and the energy by which the perfect crystal traps a carrier, which therefore compares only roughly with the energies here.", "The level (+1/0) isn't settled, since if the localised hole comes out too deep, it comes out too near the valence band. At the level (0/−1) the hole is localised on a single O (one with 1 Mg and 1 Mo neighbours). Its energy is taken from the orbital that it empties, in the distorted cell with that orbital filled, since r²SCAN would spread it out, and moves with the valence-band top from r²SCAN to HSE06.", "At a charge of −1, it has 6 O at 2.07 to 2.11 Å, where Sc had 6 O at 2.07 to 2.11 Å. At a charge of +1, it has 6 O at 1.97 to 2.20 Å, where Sc had 6 O at 2.07 to 2.11 Å, and lies 0.4 Å off the site, and 2 O atoms have moved 0.9 Å off their sites, and two O have formed a bond of 1.50 Å. At a charge of 0 the defect has the localised hole. 52% of its orbital is on one O, with 34% in all on three more O nearby. The first O's bond to Mo, of 1.74 Å, lengthens by 0.09 Å, and its bond to Mg, of 2.10 Å, lengthens by 0.01 Å.", "At a charge of 0 the defect can capture an electron from the conduction-band bottom, which frees 3.91 eV. The atoms then move, by 2.6 amu^½ Å in mass-weighted distance, and give 1.00 eV to phonons, so the emission peaks at 2.92 eV. Of that relaxation, 0.37 eV is the correction for the cell's size, mostly for the ions' polarisation beyond it. The motion and its forces are only those within the cell. By the forces that set off that motion, the phonons' mean energy is 75 meV, and so the Huang–Rhys factor is 13. That makes the band 0.65 eV wide at half its height in the cold, and 0.68 eV at 300 K. The two states' parabolas cross 2.1 eV up, which is the classical barrier to capture without light. Any error in HSE06's gap passes into these energies. Stiff modes rule the phonons' mean energy, so the Huang–Rhys factor is a lower bound. The electron is taken from its band's edge, though by this method it first traps itself in this crystal, by 0.59 eV, which would lower the zero-phonon line by as much. In our tests in GaN, this method's emission peaks were 0.15 to 0.9 eV too low.", "By this method a hole also traps itself in the perfect crystal, by 0.63 eV, so no more than the rest of its depth binds it to the defect.", "O₂ is taken as no richer than at 1000 K and 1 bar, and all else is at 0 K. With the Fermi level less than 1.82 eV below the conduction-band bottom its energy is below zero, so it would form until it had pushed the Fermi level back.", "The charge 0 is stable by only 0.24 eV, which is within this method's error, so it may not be stable at all. This Mg has no valence electron left to give once the defect's charge is −1, so at +1 the further holes are on the host's atoms. Only the nearest neighbours are listed, so longer bonds may be left out. In such a compound of Mo, HSE06's gap may be too wide as well as too narrow, and the levels' depths err with it. The edges' error also passes into the formation energies of charged states, and of those with a shallow or localised carrier.", "With two or more holes, this defect may have a lower structure than the search found, since two O atoms can then bond, and not every pair was tried. So the values that this is likeliest to change aren't given, and the others are for the structures that were found."]}, "run_times": {"this_property": ["Our DFT code, r²SCAN single point, 6 runs (68 atoms): from 28 s (1 k-point, charged cell) to 2.0 min (1 k-point, spin-polarised) on 4 vCPUs (Intel Xeon), summing to 4.7 min.", "Our DFT code, HSE06 single point with band energies (68 atoms, 4 k-points, bands at 4 k-points): 8.2 min on 32 vCPUs (AMD EPYC).", "Our DFT code, r²SCAN single point with band energies, 2 runs (68 atoms, 3×3×3 k-mesh): 43 s (bands at 4 k-points) and 2.2 min (bands at 11 k-points) on 4 vCPUs.", "Our DFT code, r²SCAN DFPT Γ-point phonons, permittivity and Born charges with their ground state (68 atoms, 8 k-points, further k-points of its own for the field's response): 12 s on one H100 GPU.", "pydefect, finite-size charge corrections, 20 runs: 2 to 4 s each on 4 vCPUs (AMD EPYC), summing to 49 s.", "Its runs, timed or not, include those on the perfect crystal, and any on an element, but not those behind its hull of competing phases."]}}